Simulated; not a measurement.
{"formula": "BaYRh4", "space_group": "F-43m", "property": "Bader charges", "method": {"name": "r²SCAN, with Bader's analysis of the density", "program": "our DFT code", "known_error": "In our tests on over 100 crystals, our DFT code's and VASP's mean charges of an element differed by 0.01 e in the median, and by about 0.3 e at most, in perchlorates, where our DFT code's match a calculation with all the electrons."}, "notes": ["A Bader charge is not an oxidation state: in a salt it's usually smaller, and in an alloy it also counts how the atoms share the space.", "Our own script averages the atoms' charges, and gives any maximum of the density on a bond between two like atoms of a non-metal or metalloid to those atoms.", "Electrons between the atoms, as in an electride, count as an atom's unless the density has a maximum there."], "values": {"mean_charges_e": {"Ba": 1.01, "Y": 1.71, "Rh": -0.68}, "mean_basin_volumes_Å3": {"Ba": 20.9, "Y": 15.1, "Rh": 19.1}}, "structure": {"cell": {"a": 7.664}, "sites": [["Ba", "4a", 0, 0, 0], ["Y", "4c", 0.25, 0.25, 0.25], ["Rh", "16e", 0.6245, 0.6245, 0.6245]], "relaxed_in": "r²SCAN", "starting_structure": "a calculated one from the Alexandria database"}, "ground_state": {"method": "r²SCAN", "program": "our DFT code", "energy_above_hull_meV_per_atom": 79, "magnetic_order": "none"}, "run_times": {"this_property": ["Our DFT code, r²SCAN single point with Bader charges (6 atoms, 9×9×9 k-mesh): 22 s on 4 vCPUs (Intel Xeon)."]}}